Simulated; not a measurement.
{"step": "Mo((CH3)3CN)(N(CH3)2)* → Mo(N(CH3)2)* + (CH3)3CN*", "face": "hexagonal MoSi₂(10-11)", "about": "Part of a network of reactions for the thermal atomic layer deposition of MoSi2 on itself. The slab was cut from the crystal at rev-vdW-DF2's lattice (a = 4.612, c = 6.600 Å), and is 6.8 Å thick, with its lowest 45% of atoms held and Si outermost. In rev-vdW-DF2 it had the lowest surface energy, by only 0.7%, of 24 endings of 6 low-index faces that aren't polar, each in its smallest cell, at chemical potentials midway between those of the film's equilibria with its two neighbouring solids. In rev-vdW-DF2's tests of this slab with Cl, CO and an adatom, a finer k-mesh than the energies' moved an energy of adsorption by up to 0.02 eV (1.5%), a wider cell (where the site was the same) by 0.02 eV (1.3%), and more held layers by 0.03 eV (2.0%), where the percentages are of those energies' mean size. The solid MoSi2 of a cycle's reactions is the usual form, against which this one's static energy is +0.028 eV an atom in rev-vdW-DF2. The film is taken to be this form of the crystal, though it may grow in another, or be amorphous.", "method": "Plane-wave PAW DFT in our DFT code. rev-vdW-DF2 made the structures and vibrations, from starts that learned potentials proposed, and r²SCAN+rVV10, optB88-vdW and RPBE are single points on those structures. optB88-vdW is close kin to rev-vdW-DF2, so their agreement shows little, and RPBE has no dispersion, so it binds large fragments too weakly. A star marks what is adsorbed. Each fragment is alone in its cell on a clean face, where a film that grows is crowded and rough. Energies are electronic, with no zero-point energy unless they say so. The slab is Mo18Si42, with its lowest 27 atoms held, in a cell of 1.07 nm² by 25 Å, with a dipole correction. Its k-mesh is 2×2 shifted for structures and 3×3 for energies, which are extrapolated from a Gaussian smearing of 0.2 eV. Each energy had a search for lower electronic states. rev-vdW-DF2's also tested for a magnet, and the other methods have spin only where it found one. Wavenumbers are with the slab held still, so by the reduced mass the stretch of a bond to one of its atoms is too low, by up to about half where that atom is much the lighter. Reactants and products are each at their lowest found, and apart, from runs that aren't among those timed here. Atoms count as bonded within 1.22 times the sum of their covalent radii plus 0.1 Å, and hollows of different stacking aren't told apart.", "search": "The learned potential PET-MAD began 18 scans and 40 guesses with the bonds half made, and refined the lowest, which it also tried at 24 other places. Another learned potential climbed from 32 copies of the lowest tops. DFT tried 4 of the lowest paths, and a lower one may exist. Moves between sites and conformers are taken to be faster than the step. One calculator jumped between all these structures, which is the likely cause of any warning on its trajectory's energy.", "known_errors": ["Against 15 barriers of small molecules on Ru, Rh, Ir and NiAl, derived from measurements (three are those of functionals that match molecular beams, one of them RPBE), the mean absolute error was 0.41 eV (46% of the mean size) in rev-vdW-DF2, 0.50 (55%) in r²SCAN+rVV10, 0.35 (39%) in optB88-vdW and 0.16 (18%) in RPBE. On average rev-vdW-DF2 put the 7 from the gas 0.56 eV (77%) too low, the 5 splittings on the surface 0.29 eV (31%) too low and the 3 recombinations 0.28 eV (22%) too high. In rev-vdW-DF2, 29 differences between them of over 0.2 eV (0.87 on average) were 58% off, and 86% had the right sign. So rev-vdW-DF2 missed our pass mark (0.2 eV and 25%, with differences under 50% off and 85% right in sign). RPBE met it. Trends between faces are barely tested. No measured case had a halogen, a precursor or a large ligand, or was on Mo or a silicide.", "In all 26 whole reactions that were checked against tabulated enthalpies (of metal halides, carbonyls and RuO₄), all four methods put the way from the gaseous precursor to the film too far uphill, by a mean 1.6 to 1.9 eV a molecule (47% to 57% of the mean size). Their spread doesn't show this error, and how it's shared among the steps is unknown.", "A random 162 steps were searched again on PET-MAD alone, about three times as hard and from another seed. In rev-vdW-DF2 its top was over 0.1 eV lower (about 14% of a typical barrier) in 24, and that much higher in 11. Only 10 of the lower ones were converged saddles that lead to the products, and those were at most 0.5 eV lower.", "As a test of the program alone, VASP made r²SCAN+rVV10 single points on the same structures for 1099 steps of smaller fragments without spin. Its barriers differed from our DFT code's by a mean 0.004 eV (0.6% of their mean size), and by at most 0.03."], "outcome": "The top is a saddle that was converged on DFT's forces, with a negative curvature along its mode. DFT relaxations from its two sides gave the structures before and after it. Those could stop at 0.05 eV/Å, so either may be a shelf and no true minimum.", "top_above_the_reactants_eV": {"rev-vdW-DF2": 0.27, "r²SCAN+rVV10": 0.4, "optB88-vdW": 0.2, "RPBE": -0.35, "range": "0.75 eV, 246% of their mean size (0.20 eV without RPBE)"}, "reaction_energy_eV": {"rev-vdW-DF2": -0.4, "r²SCAN+rVV10": -0.27, "optB88-vdW": -0.46, "RPBE": -0.93, "range": "0.66 eV, 128% of their mean size (0.19 eV without RPBE)", "signs": "agree"}, "rates": {"about": "By transition-state theory, at kT/h over the highest in free energy of the top and the two sides, with no tunnelling, diffusion or count of equivalent paths. Where two fragments meet, a constant is per site, and is to be multiplied by both coverages. The adsorbate's atoms vibrate harmonically on a rigid slab, with imaginary modes and those under 50 cm⁻¹ raised to that, which understates the entropy of what is loosely bound.", "°C": [200, 300, 400], "forward": {"rev-vdW-DF2_zero_point_change_to_the_top_eV": -0.04, "rev-vdW-DF2_prefactor_over_the_top_at_300_°C_per_s": "1.6e+14", "log10_rate_constant_per_s": {"rev-vdW-DF2": [11.6, 12.1, 12.5], "r²SCAN+rVV10": [10.3, 11.0, 11.5], "optB88-vdW": [12.3, 12.7, 13.0], "RPBE": [13.0, 13.1, 13.1], "range": [2.7, 2.1, 1.6], "range_without_RPBE": [2.0, 1.7, 1.5]}}, "backward": {"rev-vdW-DF2_zero_point_change_to_the_top_eV": -0.02, "rev-vdW-DF2_prefactor_over_the_top_at_300_°C_per_s": "6.5e+12", "log10_rate_constant_per_s": {"rev-vdW-DF2": [5.8, 7.1, 7.9], "r²SCAN+rVV10": [5.9, 7.1, 8.0], "optB88-vdW": [5.9, 7.2, 8.0], "RPBE": [1.6, 3.4, 4.7], "range": [4.3, 3.8, 3.3], "range_without_RPBE": [0.1, 0.1, 0.1]}}}, "in_rev-vdW-DF2": {"apart": {"Mo((CH3)3CN)(N(CH3)2)*": "Mo to 2 Mo and 3 Si; N to 1 Mo and 1 Si; N to 1 Si", "Mo(N(CH3)2)*": "Mo to 1 Mo and 3 Si", "(CH3)3CN*": "N to 1 Mo and 2 Si"}, "along_the_path": {"before": {"eV_against_the_top_on_the_structures_mesh": -0.12, "parting_Mo1–N15_Å": 2.42, "bonded": "Mo to 1 Mo and 4 Si; N to 2 Si"}, "top": {"eV_against_the_top_on_the_structures_mesh": 0.0, "parting_Mo1–N15_Å": 3.04, "bonded": "Mo to 1 Mo and 4 Si; N to 2 Si"}, "after": {"eV_against_the_top_on_the_structures_mesh": -0.16, "parting_Mo1–N15_Å": 3.69, "bonded": "Mo to 1 Mo and 4 Si; N to 2 Si"}}, "at_the_top": {"bonds_to_the_slab_Å": {"Mo1–Si(s)": [2.44, 2.48, 2.53, 2.55], "Mo1–Mo(s)": [3.05], "N15–Si(s)": [1.76, 1.83]}, "own_bonds_Å": {"C2–C6": 1.54, "C6–C7": 1.54, "C6–C11": 1.53, "C6–N15": 1.48, "Mo1–N20": 1.98, "C16–N20": 1.46, "N20–C21": 1.46}, "bader_charge_e": -1.12, "bader_charges_e": {"Mo1": 0.65, "C2": 0.01, "C6": 0.38, "C7": 0.01, "C11": 0.01, "N15": -1.78, "C16": 0.32, "N20": -1.05, "C21": 0.32}, "work_function_eV": {"clean": 5.07, "with_it": 3.86}, "d_band_centre_of_the_bonded_atoms_when_clean_eV": -0.28, "largest_move_of_a_slab_atom_Å": 0.29, "wavenumbers_cm-1": "17 47 52 57 69 86 96 147 156 170 198 207 212 225 245 257 291 307 314 342 365 381 456 499 536 624 779 891 902 928 929 990 1009 1014 1019 1040 1097 1123 1167 1193 1210 1216 1338 1342 1369 1374 1398 1411 1414 1418 1421 1422 1432 1439 1441 1443 1448 2869 2873 2879 2917 2922 2925 2930 2964 2987 2991 3004 3006 3009 3010 3013", "structure_Å": "Mo1 0.00 0.00 1.01; C2 0.77 -2.44 3.39; H3 0.71 -2.63 4.47; H4 1.78 -2.67 3.03; H5 0.59 -1.36 3.22; C6 -0.28 -3.27 2.62; C7 -0.07 -4.76 2.93; H8 -0.78 -5.37 2.35; H9 -0.23 -4.94 4.00; H10 0.95 -5.07 2.66; C11 -1.70 -2.85 3.01; H12 -2.44 -3.45 2.46; H13 -1.86 -2.99 4.09; H14 -1.87 -1.79 2.78; N15 -0.08 -3.03 1.17; C16 -1.79 1.18 3.16; H17 -2.52 0.60 2.58; H18 -2.13 2.24 3.16; H19 -1.80 0.83 4.21; N20 -0.46 1.09 2.59; C21 0.50 1.86 3.37; H22 0.21 2.93 3.38; H23 0.52 1.51 4.42; H24 1.51 1.78 2.95; Mo(s) 0.19 1.33 -1.73; Si(s) 1.15 -1.07 -1.01; Si(s) -1.95 0.17 -0.46; Si(s) 2.01 1.10 0.06; Si(s) -0.91 -2.10 -0.07; Si(s) 0.99 -3.95 0.00"}}, "notes": ["In RPBE the top lies below the reactants or the products, so the barrier is only the rise to the higher of those."], "doubts": ["Some of these results are doubtful; see the notes after them."], "notes_on_the_results": {"doubts": ["On a rigid slab the saddle has no imaginary mode, so its lowest one is left out of the rates."]}, "run_times": ["a search for a fragment's poses with the learned potential PET-MAD (84 atoms): 1,356 s on 16 vCPUs (Intel Xeon).", "a search for a step's saddles with the learned potential PET-MAD (84 atoms): 943 s on 16 vCPUs (Intel Xeon).", "rev-vdW-DF2 search for a saddle and its ends in our DFT code, with the learned potential PET-MAD choosing the steps, 2 runs (84 atoms): 480 to 1,772 s each on 16 vCPUs (Intel Xeon).", "rev-vdW-DF2 relaxation of a slab in our DFT code (60 atoms): 35 s on 16 vCPUs (Intel Xeon).", "rev-vdW-DF2 single point on a slab in our DFT code, with a search for lower electronic states, 3 runs (60 to 84 atoms): 21 to 159 s each on 16 vCPUs (AMD EPYC, Intel Xeon).", "r²SCAN+rVV10 single point on a slab in our DFT code, with a search for lower electronic states, 2 runs (60 to 84 atoms): 94 to 169 s each on 16 vCPUs (AMD EPYC, Intel Xeon).", "optB88-vdW single point on a slab in our DFT code, with a search for lower electronic states, 2 runs (60 to 84 atoms): 31 to 38 s each on 16 vCPUs (AMD EPYC, Intel Xeon).", "RPBE single point on a slab in our DFT code, with a search for lower electronic states, 2 runs (60 to 84 atoms): 33 to 42 s each on 16 vCPUs (AMD EPYC, Intel Xeon).", "searches for saddles and their ends with a learned potential, and not DFT (84 atoms): 31 s on one shared H100.", "rev-vdW-DF2 force constants of an adsorbate by finite differences in our DFT code, 4 runs (84 atoms): 314 to 679 s each on 16 vCPUs (AMD EPYC, Intel Xeon)."]}